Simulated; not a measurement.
{"formula": "Cr3Si", "space_group": "Pm-3n", "property": "magnetic ordering temperature, exchange couplings and magnons", "method": {"name": "r²SCAN linear response, with a classical Monte Carlo", "program": "The DFT code and UppASD 6.0.2"}, "notes": ["The spins are turned slightly, with all the electrons free to relax, and the energy is mapped on E = −Σ J e·e over pairs of unit vectors, so a positive J favours parallel spins.", "The response is on a k-mesh of 1,024 points, with 92 empty bands and a smearing of 0.1 eV.", "The model leaves out anisotropy, which can hold a collinear order against a small gain.", "The Curie–Weiss temperature is much rougher than an ordering temperature, and can have the wrong sign where couplings compete.", "A coupling's neighbours are the number of such pairs that an atom of its first site has, on average.", "The remaining notes are on the crystal's structure and ground state.", "r²SCAN can give a metal moments that are too large, or that the real one lacks, and can choose the wrong order."], "caution": "Some of these results are doubtful; see the notes after them.", "structure": {"cell": {"a": 4.509}, "sites": [["Cr", "6c", 0.25, 0, 0.5], ["Si", "2a", 0, 0, 0]], "relaxed_in": "r²SCAN", "starting_structure": "a measured one from the Crystallography Open Database"}, "values": {"neel_temperature_K": null, "mean_field_temperature_K": null, "curie_weiss_temperature_K": -1380, "model_keeps_the_order": false, "magnon_bandwidth_meV": null, "mean_spins_with_what_they_induce_μB": {"Cr": 0.96}, "chief_couplings": [{"pair": "Cr–Cr", "distance_Å": 2.25, "neighbours": 2, "spins": "opposed", "J_meV": -70.0}, {"pair": "Cr–Cr", "distance_Å": 2.76, "neighbours": 8, "spins": "half opposed", "J_meV": -16.3}, {"pair": "Cr–Cr", "distance_Å": 4.22, "neighbours": 16, "spins": "half opposed", "J_meV": -3.6}, {"pair": "Cr–Cr", "distance_Å": 4.51, "neighbours": 2, "spins": "parallel", "J_meV": 5.4}, {"pair": "Cr–Cr", "distance_Å": 4.51, "neighbours": 4, "spins": "parallel", "J_meV": -2.3}, {"pair": "Cr–Cr", "distance_Å": 5.04, "neighbours": 4, "spins": "opposed", "J_meV": -2.4}, {"pair": "Cr–Cr", "distance_Å": 5.04, "neighbours": 4, "spins": "opposed", "J_meV": -0.6}, {"pair": "Cr–Cr", "distance_Å": 5.29, "neighbours": 8, "spins": "half opposed", "J_meV": {"from": -2.7, "to": -2.0}}]}, "ground_state": {"method": "r²SCAN", "program": "dft", "energy_above_hull_meV_per_atom": 0, "magnetic_order": "antiferromagnetic"}, "notes_on_the_results": {"notes": ["With all its spins parallel, the crystal lies 8.0 meV per spin above this order in r²SCAN, which is far less than in the model. So its spins don't follow the model, and none of these values can be relied on.", "In this calculation it is a metal.", "All of one atom's couplings add up to: Cr +163 meV. In such a sum each counts as positive where it favours this order. The model fades them out between 7 and 14 Å, and each sum is of the faded ones, though the chief couplings are given whole. Pairs that the crystal's symmetry relates have different couplings in this order, which no Heisenberg model would give. The order also strains the cell, so the pairs' lengths differ from those listed by up to 0.02 Å. The couplings are therefore averaged for all but the magnons, and then add up to: Cr +151 meV. In the model, parallel spins lie 254 meV per spin above this order, with the structure held.", "Cooled in UppASD, the model ends in a spiral or canted state, 1.8 meV per spin below this order. That gain is 2.3% of the cooled state's energy. In that state the Cr–Cr pairs at 2.76 Å that are opposed in this order have a mean cosine of 0.00, and the Cr–Cr pairs at 2.76 Å that are parallel in this order have a mean cosine of 0.00.", "In a classical Monte Carlo (UppASD) the cooled state orders at 45 K, against 600 K in mean field. Since that state isn't the collinear order that was calculated, neither of its temperatures is given as a value. Couplings from small turns may not hold so far from the calculated order, so they suggest only that turning some spins would lower it. Many other orders have almost the same energy, and the order in which the simulated sample began may only be frozen in, so the Monte Carlo's figure is an upper bound.", "The remaining notes are on the crystal's structure and ground state.", "Learned potentials relaxed some other structures of this formula and put them higher, and DFT didn't calculate them, so one may still be lower.", "In its magnetic order, a distortion strains the crystal by up to 0.4%, which is averaged out in the structure that is given."]}, "run_times": {"this_property": ["r²SCAN single point (8 atoms, 196 k-points, spin-polarised, light settings): 31 s on 4 vCPUs (Intel Xeon).", "r²SCAN single point with exchange couplings (8 atoms, 1,024 k-points, spin-polarised): 33 min on 16 vCPUs (Intel Xeon).", "UppASD, classical Heisenberg Monte Carlo temperature scan with the model's ground state and spin waves (6 spins and 2,232 couplings per cell, supercells of some thousands of spins): 77 s on 16 vCPUs (Intel Xeon).", "Together these used 9.2 vCPU-hours."]}}